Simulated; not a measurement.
{"formula": "Ba5Ga2Al3Ge", "space_group": "P-6m2", "property": "electric field gradients and quadrupole couplings", "method": {"name": "r²SCAN", "program": "dft", "known_error": "In our tests on 74 crystals, 83 quadrupole couplings of various elements lay typically 10% from the measured ones, and within 25% four times in five, though small ones can be far off."}, "notes": ["The gradients are for atoms at rest. Vzz is the tensor's principal value of largest size. A coupling is the size of eQVzz/h, for the isotope's tabulated quadrupole moment Q (Stone, IAEA, INDC(NDS)-0833, 2021). A site's number counts its element's sites in the structure's order."], "caution": "Some of these results are doubtful; see the notes after them.", "values": {"sites": {"Ba1": {"Vzz_1e21_V_per_m2": -3.67, "asymmetry": 0.0, "isotope": "137Ba", "quadrupole_coupling_size_MHz": 20.9, "highest_NQR_line_MHz": 10.5}, "Ba2": {"Vzz_1e21_V_per_m2": -2.15, "asymmetry": 0.0, "isotope": "137Ba", "quadrupole_coupling_size_MHz": 12.2, "highest_NQR_line_MHz": 6.12}, "Ba3": {"Vzz_1e21_V_per_m2": -4.89, "asymmetry": 0.0, "isotope": "137Ba", "quadrupole_coupling_size_MHz": 27.9, "highest_NQR_line_MHz": 14.0}, "Ga": {"Vzz_1e21_V_per_m2": -2.45, "asymmetry": 0.0, "isotope": "69Ga", "quadrupole_coupling_size_MHz": 10.1, "highest_NQR_line_MHz": 5.06}, "Al": {"Vzz_1e21_V_per_m2": -1.0, "asymmetry": 0.56, "Vzz_axis": "along c", "isotope": "27Al", "quadrupole_coupling_size_MHz": 3.56, "highest_NQR_line_MHz": 1.01}, "Ge": {"Vzz_1e21_V_per_m2": null}}}, "structure": {"cell": {"a": 5.911, "c": 11.076}, "sites": [["Ba", "1a", 0, 0, 0], ["Ba", "2h", "1/3", "2/3", 0.3196], ["Ba", "2i", "2/3", "1/3", 0.1985], ["Ga", "2g", 0, 0, 0.3205], ["Al", "3k", 0.8262, 0.1738, 0.5], ["Ge", "1c", "1/3", "2/3", 0]], "relaxed_in": "r²SCAN", "starting_structure": "a calculated one from the Open Quantum Materials Database"}, "ground_state": {"method": "r²SCAN", "program": "dft", "energy_above_hull_meV_per_atom": 0, "magnetic_order": "none"}, "notes_on_the_results": {"notes": ["In 10²¹ V/m², Vzz comes out as +0.08 (asymmetry 0.00) at Ge. That isn't given as a value, since it changes much with the k-points.", "By Löwdin's projections, Al's p orbital along the axis of Vzz holds 0.74 electrons, and the two across it 0.69 each on average. These counts move charge from anions to cations, so they compare only between sites with like neighbours, and to about 0.03 electron. In our tests an imbalance of under 0.2 electron followed the gradient poorly.", "At Ba1, Ba2, Ba3 and Ga, a coarser mesh of k-points may change the gradient by up to a quarter, or by 0.04 × 10²¹ V/m² where it is small."]}, "run_times": {"this_property": ["r²SCAN single point with electric field gradients (11 atoms, 726 k-points): 17 s on 16 vCPUs (AMD EPYC).", "r²SCAN single point with electric field gradients (11 atoms, 405 k-points): 30 s on 4 vCPUs (AMD EPYC).", "r²SCAN single point (11 atoms, 405 k-points): 40 s on 4 vCPUs (AMD EPYC).", "Together these used 9.2 vCPU-minutes."]}}